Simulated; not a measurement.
{"formula": "InAl2F9", "space_group": "P321", "property": "infrared spectrum", "method": {"name": "r²SCAN, from the harmonic vibrations at Γ and the Born charges", "program": "dft", "known_error": "In our tests of r²SCAN on 200 measured infrared and Raman lines of 41 crystals, half of the frequencies were within 1.6% and nine in ten within 7%, soft ones worst, but no intensity was compared with a measurement."}, "notes": ["By symmetry, the optical modes are 5A1, seen in Raman spectra alone; 6A2, seen in infrared spectra alone; and 11E, seen in both Raman and infrared spectra.", "Only a few kinds of bond are examined in naming a mode's motion, so it may also stretch others.", "The lines are at their harmonic, transverse frequencies. Stability away from Γ wasn't calculated. Intensities are areas, averaged over directions and for a mole of the formula as it's written. A relative one has the largest as 100, and is null where symmetry forbids the line. Brackets give the direction of the field that is absorbed. Only the main shares of the kinetic energy are given.", "The remaining notes are on the crystal's structure and ground state.", "The gap of a halide in r²SCAN is typically 25 to 35% too narrow, by our tests."], "values": {"infrared_active_lines": 17, "strongest_line_cm-1": 615, "its_intensity_km_per_mol": 1413, "total_intensity_km_per_mol": 3999, "highest_polar_longitudinal_frequency_cm-1": 759, "lines": [{"frequency_cm-1": 107, "symmetry": "E (⊥ c)", "relative_intensity": 0, "raman_active": true, "kinetic_energy": "F 95%"}, {"frequency_cm-1": 134, "symmetry": "E (⊥ c)", "relative_intensity": 1, "raman_active": true, "kinetic_energy": "F 99%"}, {"frequency_cm-1": 155, "symmetry": "A2 (∥ c)", "relative_intensity": 3, "raman_active": false, "kinetic_energy": "F 81%, In 18%"}, {"frequency_cm-1": 186, "symmetry": "A1", "relative_intensity": null, "raman_active": true, "kinetic_energy": "F 100%"}, {"frequency_cm-1": 187, "symmetry": "E (⊥ c)", "relative_intensity": 14, "raman_active": true, "kinetic_energy": "F 52%, In 45%"}, {"frequency_cm-1": 235, "symmetry": "E (⊥ c)", "relative_intensity": 2, "raman_active": true, "kinetic_energy": "F 89%"}, {"frequency_cm-1": 242, "symmetry": "A1", "relative_intensity": null, "raman_active": true, "kinetic_energy": "F 94%"}, {"frequency_cm-1": 261, "symmetry": "A2 (∥ c)", "relative_intensity": 18, "raman_active": false, "kinetic_energy": "F 69%, In 30%"}, {"frequency_cm-1": 278, "symmetry": "E (⊥ c)", "relative_intensity": 9, "raman_active": true, "kinetic_energy": "F 90%"}, {"frequency_cm-1": 304, "symmetry": "A1", "relative_intensity": null, "raman_active": true, "kinetic_energy": "F 98%"}, {"frequency_cm-1": 321, "symmetry": "A2 (∥ c)", "relative_intensity": 4, "raman_active": false, "kinetic_energy": "F 86%"}, {"frequency_cm-1": 344, "symmetry": "E (⊥ c)", "relative_intensity": 3, "raman_active": true, "kinetic_energy": "F 98%"}, {"frequency_cm-1": 394, "symmetry": "E (⊥ c)", "relative_intensity": 35, "raman_active": true, "kinetic_energy": "F 50%, Al 46%"}, {"frequency_cm-1": 414, "symmetry": "A2 (∥ c)", "relative_intensity": 7, "raman_active": false, "kinetic_energy": "F 50%, Al 38%"}, {"frequency_cm-1": 445, "symmetry": "E (⊥ c)", "relative_intensity": 4, "raman_active": true, "kinetic_energy": "F 73%, Al 27%"}, {"frequency_cm-1": 478, "symmetry": "A1", "relative_intensity": null, "raman_active": true, "kinetic_energy": "Al 62%, F 38%"}, {"frequency_cm-1": 487, "symmetry": "E (⊥ c)", "relative_intensity": 5, "raman_active": true, "kinetic_energy": "F 78%, Al 18%", "motion": "stretches Al–F"}, {"frequency_cm-1": 556, "symmetry": "E (⊥ c)", "relative_intensity": 9, "raman_active": true, "kinetic_energy": "F 52%, Al 47%", "motion": "stretches Al–F"}, {"frequency_cm-1": 612, "symmetry": "A2 (∥ c)", "relative_intensity": 63, "raman_active": false, "kinetic_energy": "F 75%, Al 23%", "motion": "stretches Al–F"}, {"frequency_cm-1": 615, "symmetry": "E (⊥ c)", "relative_intensity": 100, "raman_active": true, "kinetic_energy": "F 75%, Al 25%", "motion": "stretches Al–F"}, {"frequency_cm-1": 680, "symmetry": "A2 (∥ c)", "relative_intensity": 5, "raman_active": false, "kinetic_energy": "F 89%", "motion": "stretches Al–F"}, {"frequency_cm-1": 714, "symmetry": "A1", "relative_intensity": null, "raman_active": true, "kinetic_energy": "F 70%, Al 30%", "motion": "stretches Al–F"}]}, "structure": {"cell": {"a": 5, "c": 6.775}, "sites": [["In", "1a", 0, 0, 0], ["Al", "2d", "1/3", "2/3", 0.351], ["F", "3f", 0.5864, 0, 0.5], ["F", "6g", 0.0761, 0.352, 0.1933]], "relaxed_in": "r²SCAN", "starting_structure": "a calculated one, made by putting other elements into a structure from the Materials Project or the Crystallography Open Database and relaxing it with the learned potential PET-OMat"}, "ground_state": {"method": "r²SCAN", "program": "dft", "energy_above_hull_meV_per_atom": 28, "magnetic_order": "none"}, "notes_on_the_results": {"notes": ["The Born charges, as means over directions and each element's atoms, are 3.13 for In, 3.06 for Al and −1.03 for F. A line's dipole needn't follow from the mean Born charges, since their principal values run from −1.66 to −0.70 for F."]}, "run_times": {"this_property": ["r²SCAN DFPT Γ-point phonons, permittivity and Born charges with their ground state (12 atoms, 100 k-points, further k-points of its own for the field's response): 20 s on 16 vCPUs (AMD EPYC)."]}}